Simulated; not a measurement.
{"material": "amorphous In₆₇Zn₃₃ oxide", "family": "amorphous oxide semiconductors", "design": {"base": "In", "second": "Zn", "second_percent": 33, "third": null, "third_percent": 0, "fourth": null, "fourth_percent": 0}, "nominal_atomic_percent": {"In": 28.69, "O": 57.17, "Zn": 14.13}, "method": "One cell of this glass, which learned potentials quenched from the melt and DFT then relaxed. One cell's values scatter about the glass's. Springs kept the hot anions from pairing. So fast a quench leaves more disorder than a real glass has, and the composition may really crystallise or unmix. VASP then calculated the cells in r²SCAN+rVV10 at one k-point, without spin. A cell counts as relaxed if no force is over 0.15 eV/Å. A learned potential proposes how the ions follow a strain or a field, and directions in which it slides are pinned. That can leave one cell's modulus a fifth too high. The moduli are Voigt's averages, an upper bound. Neighbours are counted within 1.32 times the cation's usual distance to its three nearest anions, and their means are over the cations. The mean bond length averages each kind of bond's median. The formation energy is from the elements' crystals and molecules, whose runs had their own cutoff and k-meshes, with no correction. The electrons' responses are plain r²SCAN's. The spectrum is of independent electrons on a finer mesh, with the empty bands raised by HSE06's shift. Tauc's line is fitted where α is 30,000 to 200,000 per cm, and no gap is given where it ends well below the cells' lowest transitions. The index is at 633 nm, from ε∞ in a finite field, with that spectrum's dispersion.", "check_against_measurements": {"summary": "Against measurements on dense films and bulk glasses of oxides and oxynitrides, this method's mean error, and its root-mean-square error in a change, were: density 1% low and 5% (45 cases); Young's modulus 18% low and 21% (29 cases); index 1% high and 3% (34 cases); dielectric constant κ 3% low and 37% (76 cases); Tauc gap 13% low and 23% (31 cases, and 1 with no value). Over amorphous materials of all sorts, they were 1% high and 2% for 50 bond lengths, and 1% high and 13% for 53 coordination numbers. No formation energy or thermal conductivity was compared.", "properties": {"density": {"bar": "met", "least_change_taken_as_resolved": "12%"}, "Young's modulus": {"bar": "missed, with an error in a change of 21% (23% among films), against a bar of 11% and 64% for predicting no change", "least_change_taken_as_resolved": "26%"}, "refractive index": {"bar": "missed, with an error in a change of 4.1% among films, against a bar of 3.5% and 19% for predicting no change", "least_change_taken_as_resolved": "7%"}, "dielectric constant κ": {"bar": "missed, with an error in a change of 37% (45% among films), against a bar of 15% and 90% for predicting no change", "least_change_taken_as_resolved": "57%"}, "mean bond length": {"bar": "missed, with an error in a change of 2.7% among films, against a bar of 2% and 22% for predicting no change", "least_change_taken_as_resolved": "4%"}, "mean coordination number": {"bar": "missed, with an error in a change of 13% (15% among films), against a bar of 10% and 69% for predicting no change", "least_change_taken_as_resolved": "17%"}}}, "atoms_in_the_cell": {"In": 28, "O": 56, "Zn": 14}, "density_g_per_cm3": 6.468, "youngs_modulus_gpa": 96.36, "mean_coordination": 4.952, "mean_bond_length_angstrom": 2.103, "formation_energy_ev_per_atom": -1.71, "bulk_modulus_gpa": 101.422, "shear_modulus_gpa": 35.911, "failures": [], "structure_from_the_learned_potential": {"cubic_cell_side_angstrom": 10.924, "positions_angstrom": {"In": [[10.616, 5.075, 0.385], [3.516, 0.6, 7.884], [3.824, 1.224, 0.283], [4.308, 7.036, 6.636], [9.464, 2.134, 1.421], [6.664, 0.1, 10.366], [7.343, 8.079, 4.254], [0.431, 1.739, 6.332], [7.121, 8.306, 7.709], [8.528, 1.999, 4.988], [2.039, 6.588, 9.704], [1.123, 10.028, 0.729], [1.092, 2.786, 9.621], [6.335, 3.744, 10.524], [5.445, 0.388, 4.973], [7.815, 5.294, 2.471], [1.145, 6.35, 6.174], [2.687, 9.763, 5.365], [3.261, 3.985, 7.237], [4.922, 9.691, 2.168], [7.562, 7.574, 0.234], [4.159, 8.926, 10.033], [0.751, 4.009, 3.87], [10.214, 9.187, 5.352], [4.877, 6.321, 1.781], [4.078, 4.201, 4.156], [2.016, 7.419, 3.189], [6.23, 2.929, 7.326]], "O": [[2.755, 7.637, 5.422], [2.671, 5.963, 7.741], [3.068, 5.232, 2.553], [3.986, 7.923, 2.764], [5.674, 0.653, 1.27], [5.204, 7.73, 8.427], [0.206, 10.304, 9.825], [7.011, 2.307, 9.172], [1.45, 1.882, 4.349], [9.157, 6.316, 1.223], [3.821, 6.816, 10.789], [8.125, 1.392, 3.01], [8.144, 7.192, 9.114], [2.289, 4.412, 5.283], [3.209, 10.105, 0.771], [0.107, 8.229, 7.032], [5.936, 9.023, 0.239], [8.551, 0.918, 10.857], [4.724, 3.168, 0.72], [6.311, 5.783, 0.139], [4.799, 5.002, 6.01], [0.566, 6.207, 4.103], [7.626, 3.473, 1.35], [5.83, 4.956, 3.271], [4.431, 10.167, 6.468], [10.536, 3.848, 2.136], [2.39, 2.076, 1.593], [0.915, 8.088, 1.519], [6.506, 9.959, 3.609], [1.055, 9.443, 4.129], [10.133, 3.159, 10.382], [7.545, 3.788, 5.976], [2.42, 8.571, 9.022], [0.025, 6.599, 9.934], [8.299, 5.985, 4.411], [10.049, 0.407, 5.129], [7.001, 1.113, 6.163], [4.782, 0.024, 9.455], [10.162, 3.289, 5.163], [8.24, 9.213, 6.179], [2.528, 1.383, 9.595], [4.919, 2.25, 3.818], [6.802, 7.271, 2.319], [8.752, 9.199, 0.914], [9.197, 8.829, 3.553], [1.685, 10.911, 6.914], [5.118, 4.309, 8.699], [1.424, 3.05, 7.623], [10.706, 0.361, 1.809], [9.619, 1.446, 7.587], [3.758, 10.693, 3.763], [10.382, 5.573, 7.091], [1.74, 4.545, 10.639], [7.786, 10.059, 8.841], [6.273, 7.318, 5.906], [4.332, 2.205, 6.829]], "Zn": [[6.567, 5.365, 5.213], [8.328, 10.376, 2.545], [5.126, 6.073, 9.469], [9.325, 10.102, 10.212], [0.955, 9.538, 8.242], [8.96, 2.043, 9.247], [2.919, 3.909, 1.131], [9.988, 7.964, 1.994], [8.371, 0.027, 7.169], [9.225, 4.92, 5.8], [0.414, 0.396, 3.583], [9.889, 6.9, 8.362], [6.225, 2.288, 2.288], [3.054, 1.51, 3.283]]}}, "structure_relaxed_by_dft": {"cubic_cell_side_angstrom": 10.887, "positions_angstrom": {"In": [[10.577, 5.07, 0.374], [3.511, 0.572, 7.853], [3.811, 1.219, 0.283], [4.279, 7.027, 6.625], [9.429, 2.13, 1.412], [6.649, 0.108, 10.336], [7.325, 8.059, 4.244], [0.442, 1.751, 6.297], [7.086, 8.283, 7.68], [8.498, 1.991, 4.968], [2.019, 6.582, 9.686], [1.121, 9.982, 0.722], [1.071, 2.75, 9.596], [6.314, 3.725, 10.495], [5.438, 0.383, 4.961], [7.79, 5.273, 2.473], [1.134, 6.319, 6.157], [2.684, 9.722, 5.327], [3.244, 3.973, 7.236], [4.926, 9.647, 2.167], [7.54, 7.54, 0.229], [4.146, 8.898, 10.008], [0.761, 4.008, 3.841], [10.189, 9.159, 5.316], [4.854, 6.289, 1.783], [4.057, 4.179, 4.163], [2.005, 7.381, 3.175], [6.202, 2.912, 7.3]], "O": [[2.733, 7.602, 5.396], [2.658, 5.954, 7.733], [3.023, 5.211, 2.568], [3.975, 7.891, 2.771], [5.655, 0.656, 1.274], [5.182, 7.714, 8.411], [0.22, 10.312, 9.781], [6.972, 2.279, 9.146], [1.466, 1.89, 4.332], [9.115, 6.289, 1.214], [3.797, 6.8, 10.774], [8.103, 1.392, 2.996], [8.092, 7.138, 9.07], [2.266, 4.41, 5.287], [3.203, 10.066, 0.778], [0.102, 8.197, 6.999], [5.929, 8.997, 0.244], [8.527, 0.91, 10.824], [4.696, 3.165, 0.724], [6.284, 5.759, 0.139], [4.776, 4.987, 6.007], [0.532, 6.194, 4.086], [7.601, 3.465, 1.345], [5.8, 4.927, 3.26], [4.433, 10.097, 6.446], [10.497, 3.842, 2.124], [2.356, 2.061, 1.573], [0.931, 8.025, 1.479], [6.503, 9.935, 3.605], [1.057, 9.411, 4.081], [10.078, 3.162, 10.345], [7.516, 3.771, 5.954], [2.413, 8.559, 8.983], [0.008, 6.623, 9.914], [8.272, 5.971, 4.403], [10.023, 0.41, 5.105], [6.981, 1.108, 6.156], [4.778, 0.024, 9.42], [10.13, 3.282, 5.126], [8.224, 9.171, 6.157], [2.527, 1.375, 9.553], [4.904, 2.241, 3.82], [6.774, 7.25, 2.319], [8.734, 9.159, 0.897], [9.176, 8.788, 3.529], [1.685, 10.877, 6.863], [5.092, 4.28, 8.677], [1.41, 3.046, 7.608], [10.663, 0.359, 1.788], [9.609, 1.445, 7.56], [3.759, 10.651, 3.746], [10.353, 5.529, 7.093], [1.72, 4.533, 10.587], [7.764, 10.014, 8.81], [6.238, 7.304, 5.887], [4.306, 2.185, 6.797]], "Zn": [[6.538, 5.358, 5.212], [8.325, 10.341, 2.517], [5.098, 6.052, 9.44], [9.304, 10.057, 10.159], [0.944, 9.523, 8.197], [8.925, 2.037, 9.209], [2.895, 3.904, 1.124], [9.969, 7.92, 1.983], [8.364, 0.02, 7.146], [9.194, 4.903, 5.786], [0.424, 0.409, 3.554], [9.847, 6.89, 8.329], [6.208, 2.284, 2.292], [3.055, 1.497, 3.257]]}}, "run_times": ["melt and quench on the learned potential PET-MAD-S 1.6 (with VASP's single points, to correct its pressure), 6 runs (98 to 103 atoms): 2,386 to 6,213 s each on 16 vCPUs (AMD EPYC, Intel Xeon).", "r²SCAN+rVV10 relaxation in VASP, 6 runs (98 to 103 atoms): 1,150 to 2,602 s each on 16 vCPUs (AMD EPYC, Intel Xeon).", "r²SCAN response to a field in VASP, 4 runs (98 to 103 atoms): 1,355 to 2,977 s each on 16 vCPUs (AMD EPYC, Intel Xeon).", "r²SCAN+rVV10 force constants in VASP, 4 runs (98 to 103 atoms): 1,342 to 1,744 s each on 16 vCPUs (AMD EPYC, Intel Xeon).", "r²SCAN+rVV10 elastic constants in VASP, 6 runs (98 to 103 atoms): 2,568 to 5,009 s each on 16 vCPUs (AMD EPYC, Intel Xeon).", "HSE06 levels in VASP, 4 runs (98 to 103 atoms): 383 to 487 s each on 16 vCPUs (AMD EPYC).", "r²SCAN optical spectrum in VASP, 4 runs (98 to 103 atoms): 1,182 to 3,050 s each on 16 vCPUs (AMD EPYC, Intel Xeon)."]}